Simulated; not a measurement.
{"formula": "TaPd4Cu5", "space_group": "P-1", "property": "relaxed structure and formation energy", "method": {"name": "r²SCAN", "program": "dft", "known_error": "On alloys and other crystals with few anions or none in our tests, it missed measured formation enthalpies by 0.05 eV per atom and volumes by 1.5% on average. Its competing phases and elements may have used any of our builds. Put on one zero, their energies agreed within 0.13 meV per atom in nine of ten, but about one magnetic run in fifty ended in another state."}, "notes": ["A learned potential took the relaxation's first steps, and DFT finished it. No distortion of lower symmetry was looked for, except any that an order of spins or orbitals brings, so the crystal may be unstable against one.", "The values with spin–orbit coupling rest on a further run, with no atom moved. All the others leave it out.", "The hull is built from a list of measured and predicted phases of these elements, in the same method. Most of those were relaxed by a learned potential and then loosely by DFT, which in a few left the potential's cell as it was.", "In our tests the cohesive energies of 22 transition metals missed by 0.4 eV per atom on average, and a compound carries its elements' errors in proportion.", "The states at the Fermi level are averaged over about 0.1 eV.", "A label such as Pd1 counts that element's sites, in the structure's order.", "The formation energy is relative to bcc Ta, fcc Pd (ferromagnetic in r²SCAN, unlike the real metal; the moments lower that metal by about 10 meV per Pd atom) and fcc Cu.", "Our list of phases has no other structure of this formula, so none was compared."], "values": {"formation_energy_eV_per_atom": -0.169, "energy_above_hull_meV_per_atom": 64, "cohesive_energy_eV_per_atom": 4.55, "band_gap_eV": 0.0, "states_at_fermi_level_per_eV_per_atom": 0.41, "unenhanced_sommerfeld_coefficient_mJ_per_K2_per_mol_of_atoms": 0.96, "density_g_per_cm3": 11.36, "volume_Å3_per_atom": 13.52, "magnetic_order": "none", "formation_energy_with_spin_orbit_eV_per_atom": -0.17, "band_gap_with_spin_orbit_eV": 0.0, "states_at_fermi_level_with_spin_orbit_per_eV_per_atom": 0.4, "dimensions_of_bonding": 3, "is_polar": false, "nearest_neighbours_Å": {"Cu–Cu": 2.59, "Ta–Pd": 2.59, "Pd–Cu": 2.62}, "neighbours": {"Ta": "6 Pd (2 at 2.59, 2 at 2.63 and 2 at 2.72 Å) and 6 Cu (2 at 2.66 and 4 at 2.75 Å) [cuboctahedron]", "Pd1": "1 Ta at 2.59 Å, 8 Cu at 2.62 to 2.74 Å and 3 Pd (2 at 2.72 and 1 at 2.77 Å) [cuboctahedron]", "Pd2": "2 Ta at 2.63 and 2.72 Å, 7 Cu at 2.63 to 2.70 Å and 3 Pd (1 at 2.72, 1 at 2.77 and 1 at 2.79 Å) [cuboctahedron]", "Cu1": "6 Cu (2 at 2.59, 2 at 2.64 and 2 at 2.66 Å), 2 Ta at 2.66 Å and 4 Pd (2 at 2.66 and 2 at 2.68 Å) [cuboctahedron]", "Cu2": "7 Pd at 2.62 to 2.71 Å, 4 Cu (2 at 2.64, 1 at 2.73 and 1 at 2.85 Å) and 1 Ta at 2.75 Å [cuboctahedron]", "Cu3": "5 Cu at 2.59 to 2.73 Å, 6 Pd at 2.63 to 2.74 Å and 1 Ta at 2.75 Å [cuboctahedron]"}, "lowest_mixture_of_other_formulas": [{"formula": "TaPd3", "space_group": "I4/mmm", "share_of_atoms": 0.4, "formation_energy_eV_per_atom": -0.481, "structure_is_from": "the Materials Project"}, {"formula": "PdCu3", "space_group": "P4/mmm", "share_of_atoms": 0.4, "formation_energy_eV_per_atom": -0.102, "structure_is_from": "the Materials Project"}, {"formula": "Cu", "share_of_atoms": 0.2}], "energy_above_that_mixture_meV_per_atom": 64}, "structure": {"cell": {"a": 4.564, "b": 5.322, "c": 6.057, "alpha": 76.81, "beta": 74.37, "gamma": 75.58}, "sites": [["Ta", "1a", 0, 0, 0], ["Pd", "2i", 0.1877, 0.2987, 0.6095], ["Pd", "2i", 0.3842, 0.1038, 0.2056], ["Cu", "1c", 0, 0.5, 0], ["Cu", "2i", 0.2113, 0.7875, 0.5992], ["Cu", "2i", 0.412, 0.5949, 0.1915]], "relaxed_in": "r²SCAN", "before_relaxation": {"source": "a calculated one from the Alexandria database", "space_group": "P-1", "cell": {"a": 4.621, "b": 5.385, "c": 6.124, "alpha": 76.82, "beta": 74.43, "gamma": 75.5}, "sites": [["Ta", "1a", 0, 0, 0], ["Pd", "2i", 0.1879, 0.2981, 0.6093], ["Pd", "2i", 0.3851, 0.1036, 0.2047], ["Cu", "1c", 0, 0.5, 0], ["Cu", "2i", 0.2104, 0.7884, 0.5997], ["Cu", "2i", 0.4105, 0.5955, 0.1923]]}}, "notes_on_the_results": {"notes": ["No lower state came from starting with parallel or opposed spins."]}, "run_times": {"relaxation_and_ground_state": ["The learned potential PET-MAD, first guess at the structure, which DFT may not use (10 atoms): 18 s on 4 vCPUs (Intel Xeon).", "r²SCAN single point (10 atoms, 80 k-points, spin-polarised): 34 s on 4 vCPUs (Intel Xeon).", "r²SCAN single point, 12 runs: from 7 s (10 atoms, 240 k-points, light settings) to 48 s (20 atoms, 135 k-points, spin-polarised, light settings) on 16 vCPUs, summing to 4.1 min.", "r²SCAN relaxation, 2 runs (10 atoms): 20 s (288 k-points, 5 steps) and 35 s (672 k-points, 4 steps) on 16 vCPUs (Intel Xeon).", "r²SCAN single point with band energies (10 atoms, 360 k-points, bands at 859 k-points): 36 s on 16 vCPUs (Intel Xeon).", "r²SCAN single point with density of states (10 atoms, 140 k-points, 1,120-point k-mesh for the density of states): 14 s on 16 vCPUs (Intel Xeon).", "r²SCAN+SOC single point with density of states (10 atoms, 140 k-points, 1,120-point k-mesh for the density of states): 1.7 min on 16 vCPUs (Intel Xeon).", "Together these used 2.1 vCPU-hours."]}}